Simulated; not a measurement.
{"formula": "C2H5N3NaO4PS", "space_group": "P-1", "property": "relaxed structure and formation energy", "method": {"name": "r²SCAN+rVV10", "program": "dft", "known_error": "On molecular and organic crystals with hydrogen in our tests, none with a Hubbard U, it put 14 formation energies 0.1 eV per atom below their measured enthalpies, and made volumes 5% too small, on average. Its competing phases and elements may have used any of our builds. Put on one zero, their energies agreed within 0.13 meV per atom in nine of ten, but about one magnetic run in fifty ended in another state."}, "notes": ["The hull is built from a list of measured and predicted phases of these elements, in the same method. Most of those were relaxed by a learned potential and then loosely by DFT, which in a few left the potential's cell as it was.", "The formation energy leaves out zero-point energy, which matters with so much hydrogen, and in our tests those of compounds rich in N–H bonds lay 0.06 to 0.19 eV per atom below their measured enthalpies.", "An organic compound can lie far above the hull and still keep, since its bonds change only over high barriers.", "The groups are judged by their atoms' distances, and leave out bonds to metals.", "A label such as C1 counts that element's sites, in the structure's order.", "Our list of phases has no other structure of this formula, so none was compared.", "The gap in r²SCAN+rVV10 is typically 20 to 30% too narrow, by our tests."], "caution": "Some of these results are doubtful; see the notes after them.", "values": {"formation_energy_eV_per_atom": -0.942, "energy_above_hull_meV_per_atom": 99, "cohesive_energy_eV_per_atom": 4.51, "band_gap_eV": 4.03, "gap_is_direct": false, "least_direct_gap_eV": 4.06, "density_g_per_cm3": 1.95, "volume_Å3_per_atom": 11.1, "magnetic_order": "none", "covalent_groups_of_non_metals_per_formula_unit": {"C2H3N3O3PS": 1, "H2O": 1}, "dimensions_of_bonding": 2, "is_polar": false, "nearest_neighbours_Å": {"O–H": 0.97, "N–H": 1.03, "C–O": 1.24, "P–O": 1.51, "P–S": 1.94, "Na–O": 2.31}, "neighbours": {"Na": "4 O at 2.31 to 2.45 Å and 1 S at 3.10 Å", "C1 and C2": "1 O at 1.24 Å and 2 N at 1.34 to 1.38 Å", "P": "1 O at 1.51 Å, 2 N at 1.69 and 1.71 Å and 1 S at 1.94 Å", "O1 and O2": "1 C at 1.24 Å and 1 Na at 2.39 to 2.45 Å", "O3": "2 H at 0.97 and 0.98 Å (104° apart) and 1 Na at 2.35 Å", "O4": "1 P at 1.51 Å and 1 Na at 2.31 Å", "N1": "1 H at 1.03 Å and 2 C at 1.38 Å (C–N–C 127°)", "N2 and N3": "1 H at 1.03 to 1.04 Å, 1 C at 1.34 to 1.35 Å and 1 P at 1.69 to 1.71 Å (C–N–P 124 to 126°)", "H1 and H5": "1 N at 1.03 to 1.04 Å, facing 1 O at 1.70 to 1.71 Å (N–H···O 163 to 174°)", "H2": "1 O at 0.98 Å, facing 1 O at 1.74 Å (O–H···O 170°)", "H3": "1 N at 1.03 Å, facing 1 O at 1.81 Å (N–H···O 173°)", "H4": "1 O at 0.97 Å, facing 1 O at 1.94 Å (O–H···O 172°)", "S": "1 P at 1.94 Å and 1 Na at 3.10 Å"}, "shortest_distances_of_other_pairs_Å": {"Na–N": 3.39, "Na–C": 3.39}, "lowest_mixture_of_other_formulas": [{"formula": "(NH4)2HPO4", "space_group": "P2_1/c", "share_of_atoms": 0.523, "formation_energy_eV_per_atom": -1.097, "structure_is_from": "the Materials Project"}, {"formula": "Na4P2O7", "space_group": "P2_12_12_1", "share_of_atoms": 0.17, "formation_energy_eV_per_atom": -2.452, "structure_is_from": "the Materials Project"}, {"formula": "C", "share_of_atoms": 0.118}, {"formula": "N2", "space_group": "P4_2/mnm", "share_of_atoms": 0.111, "formation_energy_eV_per_atom": -0.047, "structure_is_from": "the Materials Project"}, {"formula": "S", "share_of_atoms": 0.056}, {"formula": "Na2SO4", "space_group": "Fddd", "share_of_atoms": 0.023, "formation_energy_eV_per_atom": -2.009, "structure_is_from": "the Materials Project"}], "energy_above_that_mixture_meV_per_atom": 99}, "measured": ["Measured: volume 12.25 Å³/atom (diffraction)."], "structure": {"cell": {"a": 5.771, "b": 6.635, "c": 10.362, "alpha": 91.76, "beta": 94.12, "gamma": 107.23}, "sites": [["Na", "2i", -0.0342, 0.3417, 0.2796], ["C", "2i", 0.2488, 1.0104, 0.1498], ["C", "2i", 0.3127, 0.7114, 0.0247], ["P", "2i", 0.4953, 0.2196, 0.7264], ["O", "2i", 0.166, 0.1625, 0.1424], ["O", "2i", 0.2614, 0.6064, 0.9197], ["O", "2i", 0.3641, 0.6558, 0.6004], ["O", "2i", 0.3238, 0.607, 0.3376], ["N", "2i", 0.1907, 0.8553, 0.0511], ["N", "2i", 0.4001, 0.9896, 0.2497], ["N", "2i", 0.4889, 0.6985, 0.1146], ["H", "2i", 0.0561, 0.8583, 0.9803], ["H", "2i", 0.3426, 0.6522, 0.5052], ["H", "2i", 0.4209, 0.4102, 0.9057], ["H", "2i", 0.4557, 0.5564, 0.6184], ["H", "2i", 0.5368, 0.8826, 0.6832], ["S", "2i", 0.1667, 0.1235, 0.6432]], "relaxed_in": "r²SCAN+rVV10", "before_relaxation": {"source": "a calculated one from the Materials Project", "space_group": "P-1", "cell": {"a": 5.926, "b": 7.044, "c": 10.221, "alpha": 90.15, "beta": 98.81, "gamma": 103.04}, "sites": [["Na", "2i", 0.0206, 0.3277, 0.2993], ["C", "2i", 0.2635, 0.9878, 0.1519], ["C", "2i", 0.3187, 0.711, 0.0192], ["P", "2i", 0.4673, 0.2449, 0.7237], ["O", "2i", 0.1698, 0.1316, 0.1491], ["O", "2i", 0.2589, 0.6179, 0.9098], ["O", "2i", 0.334, 0.693, 0.6008], ["O", "2i", 0.3606, 0.6019, 0.3392], ["N", "2i", 0.2007, 0.8508, 0.048], ["N", "2i", 0.4307, 0.9623, 0.2519], ["N", "2i", 0.4992, 0.6863, 0.112], ["H", "2i", 0.0608, 0.8641, 0.9758], ["H", "2i", 0.3329, 0.6778, 0.5039], ["H", "2i", 0.4113, 0.4184, 0.9084], ["H", "2i", 0.416, 0.5924, 0.6358], ["H", "2i", 0.4962, 0.9185, 0.6826], ["S", "2i", 0.1402, 0.1793, 0.6402]]}}, "notes_on_the_results": {"notes": ["DFT reaches this structure both by itself and after a learned potential has taken the relaxation's first steps. No distortion of lower symmetry was looked for, except any that an order of spins or orbitals brings, so the crystal may be unstable against one.", "The crystal's relaxation moved far from the starting structure.", "Through its 4 O and 1 S, Na shares corners with 2 C and 2 P. Through its 1 O and 2 N, each C shares corners with 1 Na, 1 C (C–N–C 127°) and 1 P. Through its 1 O, 2 N and 1 S, P shares corners with 2 Na and 2 C.", "The strongest bonds, judged by their lengths, form layers, and the shortest contact between those is O–H at 1.74 Å. Between atoms other than H it is O–O at 2.72 Å.", "The formation energy is relative to bcc Na, graphite, black P (measured enthalpies usually start from red P or else from white P, which lies higher), O₂ molecules, N₂ molecules, H₂ molecules and orthorhombic S₈.", "No moments survive from a start with parallel spins.", "The band gap is indirect, from the zone-boundary point k = (0.5, 0, 0) to a point near k = (−0.34, 0.08, 0.54). The least direct gap lies at the zone-boundary point k = (0.5, 0, −0.5). Here k is in the reciprocal axes of the conventional cell."]}, "run_times": {"relaxation_and_ground_state": ["The learned potential PET-MAD, first guess at the structure, which DFT may not use (34 atoms): 28 s on 4 vCPUs (Intel Xeon).", "r²SCAN+rVV10 single point, 2 runs (34 atoms, spin-polarised): 14 s (24 k-points) and 15 s (30 k-points) on 16 vCPUs (AMD EPYC).", "r²SCAN+rVV10 relaxation, 5 runs (34 atoms): from 11 s (24 k-points, 2 steps) to 48 s (30 k-points, 19 steps) on 16 vCPUs (AMD EPYC), summing to 2.2 min.", "r²SCAN+rVV10 single point with band energies, 2 runs (34 atoms, 24 k-points): 16 s (bands at 53 k-points) and 19 s (bands at 109 k-points) on 16 vCPUs (AMD EPYC).", "Together these used 54 vCPU-minutes."]}}